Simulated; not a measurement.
{"title": "A matched pair for the selective deposition of Mo: MoO₂Cl₂, with SiMe₃(NMe₂) as the inhibitor, on H-terminated Ge and on HfO₂", "precursor": "MoO₂Cl₂ [dichlorodioxomolybdenum]", "inhibitor": "SiMe₃(NMe₂) [(dimethylamino)trimethylsilane]", "co-reactant": "H₂ [hydrogen]", "series": ["Selective deposition: MoO₂Cl₂ [dichlorodioxomolybdenum], after SiMe₃(NMe₂) [(dimethylamino)trimethylsilane], on two surfaces. The first is each member in turn, and the second is amorphous HfO₂ with 6.7 OH per nm²"], "method": "Plane-wave PAW DFT, on periodic slabs. Learned potentials quenched any glass and proposed the poses and paths, and r²SCAN+rVV10 refined the lowest, so it gives the structures, bond lengths and charges. The other functionals' energies are single points on those structures, with hybrids only where the slab has a gap. A lower pose or path may exist, and only a few sorts of first reaction were searched. On a layer those were up to three sorts at what is left of the surface, and one attack on the inhibitor.", "known_errors": "Such calculations failed our test of whether they predict a measured selectivity. A kinetic rule, which we fixed beforehand, turned their energies into a call of growth on one surface, on the other, or with no selectivity. It was right for 22 of 50 published cases (44%), where always saying “no selectivity” is right for 25. Of the 25 selective cases it got 6 and had 3 backwards, and it called 9 of the other 25 selective. Where all the functionals agreed it was right for 19 of 38. On 24 further cases it got 11, as does that same guess. This tests the slabs, the energies and that rule together, and says nothing of any one energy's accuracy. The simpler comparisons of rates that are given here weren't tested themselves, and neither they nor the methods' agreement should be read as a forecast of whether or where a film grows. Each surface is one small, ideal patch, which is taken to stay as it is. A rate is that of the most reactive site that was found, however scarce, so a face with few such sites can seem as reactive as one with many. Steps, grain boundaries, dirt, later reactions, the precursor's decomposition in the gas and the growth of nuclei are left out, so a ratio of first steps' rates isn't a film's selectivity. This method's transition states missed our check against measurements: r²SCAN+rVV10 put 18 of 19, mostly of small molecules on silicon and metals, lower against the gas than experiments do, and was off by 0.38 eV on average (76% of their mean size, or 3.7 decades in a rate at 250 °C), and rev-vdW-DF2 by 0.30 eV (59%). A second check judged r²SCAN+rVV10's mean errors by pass marks that we fixed beforehand. Its measurements are mostly of small molecules, and its desorptions mostly of weakly bound ones, near 200 K. The 55 free-energy barriers to desorption from metals were 22% off, mostly too high, which passes, but is no better than guessing one value for all (rev-vdW-DF2 was 30% off, mostly too low, and misses). Without Au and Ag r²SCAN+rVV10's error is 32%, which would miss. The 31 on bare oxides and graphite were 18% off, which passes (rev-vdW-DF2 was 29% off, and misses). The 20 prefactors of desorption were 1.5 decades off, mostly too high, which only just passes, but is no better than guessing one value for all. The 16 free-energy barriers to a first reaction on metals were 26% off, mostly too low, which misses (rev-vdW-DF2 was 26% off, mostly too low, and misses). The 14 free-energy barriers to a layer's decomposition on metals were 51% off, mostly too high, which misses, and is no better than guessing one value for all (rev-vdW-DF2 was 50% off, and misses). The worst was four times too high, in a perfect layer that left its fragments no free site, and 3 more layers gave no value. The 10 chances that a precursor reacts at a collision were 4.2 decades off, too high in 8, which misses, and is no better than guessing one value for all (rev-vdW-DF2 was 4.0 decades off, too high in 8, and misses). About half of those references are our estimates from the dose that saturates a face, whereas the calculation is for its best site. The 12 chances that H₂ or CH₄ reacts at a collision with a metal were 1.6 decades off, too high in 12, which passes (rev-vdW-DF2 was 1.0 decades off, too high in 10, and passes). The 43 full layers' densities were 27% off, which misses. On metals the outcome was right for 42 of 43 molecules that react on heating, and 18 of 27 that leave whole, which misses. Another 5 of its slowest cases hadn't ended. No rate was checked for a precursor of Mo, Ru or Hf, on a native oxide, or for any precursor on a layer. Our H-terminated Ge(100) is taken to keep all its H, but a dimer's loss of H₂ costs only 1.3 eV on average in r²SCAN+rVV10. So a hot face has some bare dimers, whose reactions are left out, and can outweigh those that are given.", "definitions": "Energies are electronic ones, in eV, with no zero-point term. A binding energy, a top and a reaction energy count from the surface and the molecule apart, and are negative where they lie lower. A reaction's top is its highest saddle, or what stands in for one, and its products may lie higher still. Its barrier is that top above the whole molecule's bound state, as it's given. No barrier was searched between that state and the gas or a path's start, so the desorption barrier is taken as the binding's size. A reaction's values are those of the site where its path was followed, and its product may lie lower at another. A table of the fastest reaction's rates takes each method's own fastest at each temperature. But on a layer each reaction's way in from the gas was followed too, and gives the top where it's the harder step. A layer's loss counts from the intact layer, with any co-reactant apart. It's that of one of the better-held molecules, so a weaker one may go sooner, and the last ones later. A method that has no value for it is given r²SCAN+rVV10's in the fates. Those and the uptakes are a freshly dosed layer's, before any co-reactant. A star marks what is bound to the surface, and ·H a molecule or ligand that has taken up a hydrogen.", "rates": {"about": "Rates are by transition-state theory, from each named method's energies on r²SCAN+rVV10's structures, with a value for each temperature. The spread is the range of the methods' logarithms. rev-vdW-DF2 and optB88-vdW are close kin, so their agreement shows little. Gases are ideal, with their translation, rigid rotation, symmetry number and spin. Calculated vibrations are r²SCAN+rVV10's harmonic ones, of the whole molecule and of the surface's light atoms that it engages. A small imaginary one counts as real, and any under 50 cm⁻¹ is raised to that. Vibrations from the clean face are r²SCAN+rVV10's harmonic ones for the same sort of state without the inhibitor, so they leave out any entropy that crowding takes. Estimated vibrations come from a rule of ours, which turns a gas's rigid motions into soft vibrations and is fitted to calculated ones, so their prefactors are only typical ones. On 919 calculated states, most of them outside that fit, it misses the free energy's thermal part by 12% on average (about 13-fold in a rate at 280 °C), and by far more with bulky ligands, so it's shifted to match a like calculated state where there is one. Every site is taken to cover 0.2 nm², to match the calculated one, to ignore its neighbours and to trap each molecule that strikes it while it's empty. Desorption follows from that by detailed balance. “At once” marks a constant over kT/h, about 10¹³ s⁻¹, where this theory fails and no spread is given. A reaction's rate is how fast an unreacted site is converted for good, if that were its only reaction. A product can fall back until its by-product leaves, or until a further step uses it up, which is assumed to take a second. Only the time that a site spends unreacted is counted, so a rate can exceed that step's. A layer's group that leaves as a molecule counts as lost only once it's in the gas. The rate includes the wait for a molecule, so it can't exceed the collisions, and methods that all reach that limit may still differ on the barrier. Tunnelling, other conformers and a weakly bound molecule's free gliding are left out, so the spread isn't the whole error. These are single steps on an ideal face, and not rates of growth.", "celsius": [250, 400, 550], "pressures_Pa": {"precursor": 10, "inhibitor": 100, "co-reactant": 100}}, "surfaces": {"H-terminated Ge": {"is": "Ge(100)-(2×1), with one H on each dimer atom", "slab's_band_edges_from_the_vacuum_eV": {"r²SCAN+rVV10": {"highest_filled": -4.93, "lowest_empty": -3.54}, "HSE06-D3(BJ)": {"highest_filled": -5.11, "lowest_empty": -3.32}}}, "HfO₂": {"is": "amorphous HfO₂ with 6.7 OH per nm²", "note": "This is one patch of 1.2 nm² of one glass, whose sites differ from each other and from other patches'.", "slab's_band_edges_from_the_vacuum_eV": {"r²SCAN+rVV10": {"highest_filled": -5.69, "lowest_empty": -1.4}, "HSE06-D3(BJ)": {"highest_filled": -6.39, "lowest_empty": -1.07}}}}, "precursor_on_the_clean_surfaces": {"H-terminated Ge": {"cell": "1.28 nm², 80 atoms before the gas, 2×2 k-points and 540 eV", "whole_molecule": {"held_by": "no bond or hydrogen bond, going by distances", "shortest_distances_Å": {"its Mo to the face's H": 2.6}, "binding_energy_eV": {"r²SCAN+rVV10": -0.47, "rev-vdW-DF2": -0.38, "optB88-vdW": -0.53, "HSE06-D3(BJ)": -0.67, "spread": "0.29 eV (62%)"}, "vibrations": "calculated", "desorption": {"log10_rate_constant_per_second": {"r²SCAN+rVV10": [13.0, "at once", "at once"], "rev-vdW-DF2": ["at once", "at once", "at once"], "optB88-vdW": [12.4, "at once", "at once"], "HSE06-D3(BJ)": [11.0, 12.2, 12.9]}}}, "fastest_reaction_by_r²SCAN+rVV10_at_400_C": {"equation": "Ge–H* + MoO₂Cl₂ → Ge–Cl* + MoHO₂Cl", "sort": "a swap of its Cl for the hydrogen of the face's Ge–H", "lengths_at_its_top_Å": {"Ge–H, parting": 1.93, "Ge–Cl, forming": 2.56, "Mo–H, forming": 1.8}, "barrier_eV": {"r²SCAN+rVV10": 0.89, "rev-vdW-DF2": 0.76, "optB88-vdW": 0.78, "HSE06-D3(BJ)": 0.84, "spread": "0.13 eV (15%)"}, "reaction_energy_with_the_by_product_in_the_gas_eV": {"r²SCAN+rVV10": 0.69, "rev-vdW-DF2": 0.61, "optB88-vdW": 0.58, "HSE06-D3(BJ)": 0.55, "spread": "0.14 eV (20%)"}, "desorption_barrier_of_the_by_product_eV": {"r²SCAN+rVV10": 0.51, "rev-vdW-DF2": 0.4, "optB88-vdW": 0.52, "HSE06-D3(BJ)": 0.67, "spread": "0.27 eV (53%)"}, "vibrations": "calculated", "log10_prefactor_per_second_at_400_C": 12.2}, "log10_rate_of_the_fastest_reaction_per_site_per_second": {"r²SCAN+rVV10": [-4.9, -3.9, -3.1], "rev-vdW-DF2": [-4.6, -3.6, -2.9], "optB88-vdW": [-3.3, -2.6, -2.1], "HSE06-D3(BJ)": [-2.5, -2.0, -1.6], "spread": [2.4, 1.9, 1.5]}, "other_reactions": [{"equation": "Ge–H* + MoO₂Cl₂ → Ge–(MoO₂Cl₂·H)*", "r²SCAN+rVV10": {"reaction_energy_eV": -0.21}, "notes_on_the_results": {"doubts": ["At 400 °C its product mostly falls back."]}}, {"equation": "Ge–H* + MoO₂Cl₂ → Ge–MoO₂Cl* + HCl", "r²SCAN+rVV10": {"reaction_energy_with_the_by_product_in_the_gas_eV": 0.44}}, {"equation": "MoO₂Cl₂ → MoO₂Cl₂*, with new covalent bonds", "doubts": ["Some of these results are doubtful; see the notes after them."], "r²SCAN+rVV10": {"reaction_energy_eV": -0.5}, "notes_on_the_results": {"doubts": ["At 400 °C its product mostly falls back.", "Its reaction energy is that of a lower form of the product, to which no way was calculated."]}}, {"equation": "MoO₂Cl₂ → MoO₂Cl* + Cl*", "doubts": ["Its top is the highest structure on the lowest way through all that DFT's search calculated, and may be no true saddle.", "Some of these results are doubtful; see the notes after them."], "r²SCAN+rVV10": {"reaction_energy_eV": 0.06}, "notes_on_the_results": {"doubts": ["At 400 °C its product mostly falls back.", "Its reaction energy is that of a lower form of the product, to which no way was calculated."]}}]}, "HfO₂": {"cell": "1.19 nm², 105 atoms before the gas, 1×1 k-points and 540 eV", "doubts": ["Some of these results are doubtful; see the notes after them."], "whole_molecule": {"held_by": "2 bonds between its Mo and the face's O, 1 bond between its O and the face's Hf, 1 hydrogen bond between its Cl and the face's H and 1 hydrogen bond between its O and the face's H", "shortest_distances_Å": {"its Mo to the face's O": 2.07, "its O to the face's Hf": 2.21, "its Cl to the face's H": 2.14}, "its_most_stretched_bond": "Mo–Cl, by 9%", "bader_charge_of_the_bound_molecule_e": -0.22, "binding_energy_eV": {"r²SCAN+rVV10": -1.92, "rev-vdW-DF2": -1.5, "optB88-vdW": -1.7, "HSE06-D3(BJ)": -1.88, "ωB97M-V": -1.86, "spread": "0.42 eV (22%)"}, "vibrations": "calculated", "desorption": {"log10_prefactor_per_second_at_400_C": 18.1, "log10_rate_constant_per_second": {"r²SCAN+rVV10": [0.8, 4.7, 7.1], "rev-vdW-DF2": [4.8, 7.8, 9.7], "optB88-vdW": [3.0, 6.4, 8.5], "HSE06-D3(BJ)": [1.3, 5.0, 7.4], "ωB97M-V": [1.4, 5.1, 7.5], "spread": [4.0, 3.1, 2.6]}}}, "fastest_reaction_by_r²SCAN+rVV10_at_400_C": {"equation": "O–H* + MoO₂Cl₂ → O–MoO₂Cl* + HCl", "doubts": ["Some of these results are doubtful; see the notes after them."], "sort": "exchange of its Cl with the face's O–H", "lengths_at_its_top_Å": {"O–H, parting": 1.37, "H–Cl, forming": 1.44, "Mo–O, forming": 1.89}, "barrier_eV": {"r²SCAN+rVV10": 0.59, "rev-vdW-DF2": 0.48, "optB88-vdW": 0.54, "HSE06-D3(BJ)": 0.46, "ωB97M-V": 0.71, "spread": "0.25 eV (42%)"}, "reaction_energy_with_the_by_product_in_the_gas_eV": {"r²SCAN+rVV10": -1.02, "rev-vdW-DF2": -0.77, "optB88-vdW": -0.89, "HSE06-D3(BJ)": -1.1, "ωB97M-V": -1.01, "spread": "0.33 eV (32%)"}, "the_same_with_the_product_settled_to_a_lower_form_which_the_rates_do_not_use_eV": {"r²SCAN+rVV10": -1.22, "rev-vdW-DF2": -0.93, "optB88-vdW": -1.05, "HSE06-D3(BJ)": -1.31, "ωB97M-V": -1.21, "spread": "0.38 eV (31%)"}, "desorption_barrier_of_the_by_product_eV": {"r²SCAN+rVV10": 0.36, "rev-vdW-DF2": 0.33, "optB88-vdW": 0.36, "HSE06-D3(BJ)": 0.38, "ωB97M-V": 0.28, "spread": "0.10 eV (28%)"}, "vibrations": "calculated", "log10_prefactor_per_second_at_400_C": 12.4, "notes_on_the_results": {"doubts": ["An approximate top stands in for its transition state, so its rate is rough.", "Its top is a saddle that a separate search of ours found, and wasn't converged again here."]}}, "log10_rate_of_the_fastest_reaction_per_site_per_second": {"r²SCAN+rVV10": [4.2, 4.2, 4.1], "rev-vdW-DF2": [4.2, 4.2, 4.0], "optB88-vdW": [4.2, 4.2, 4.1], "HSE06-D3(BJ)": [4.2, 4.2, 4.1], "ωB97M-V": [4.2, 4.2, 4.1], "spread": [0.0, 0.0, 0.1]}, "other_reactions": [{"equation": "MoO₂Cl₂ → MoO₂Cl* + Cl*", "doubts": ["Some of these results are doubtful; see the notes after them."], "r²SCAN+rVV10": {"reaction_energy_eV": -1.87}, "notes_on_the_results": {"doubts": ["At 400 °C its product mostly falls back.", "One of its bonds parts where no saddle was located, so its saddle is that of another stage.", "Its saddle is very loose, or another motion's."]}}, {"equation": "O–H* + MoO₂Cl₂ → O–MoOCl₂(OH)*", "doubts": ["Some of these results are doubtful; see the notes after them."], "r²SCAN+rVV10": {"reaction_energy_eV": -1.96}, "notes_on_the_results": {"doubts": ["At 400 °C its product mostly falls back.", "Its reaction energy is that of a lower form of the product, to which no way was calculated."]}}], "notes_on_the_results": {"doubts": ["D3's coefficients for Mo switch near these structures, by a step of about 0.09 eV for each such atom, so HSE06-D3(BJ)'s values are less sure."]}}}, "inhibitor_on_the_clean_surfaces": {"H-terminated Ge": {"cell": "1.28 nm², 80 atoms before the gas, 2×2 k-points and 510 eV", "whole_molecule": {"held_by": "no bond or hydrogen bond, going by distances", "shortest_distances_Å": {"its N to the face's H": 2.22}, "binding_energy_eV": {"r²SCAN+rVV10": -0.46, "rev-vdW-DF2": -0.44, "optB88-vdW": -0.61, "HSE06-D3(BJ)": -0.59, "ωB97M-V": -0.52, "spread": "0.17 eV (37%)"}, "vibrations": "calculated", "desorption": {"log10_rate_constant_per_second": {"r²SCAN+rVV10": ["at once", "at once", "at once"], "rev-vdW-DF2": ["at once", "at once", "at once"], "optB88-vdW": [12.0, 13.0, "at once"], "HSE06-D3(BJ)": [12.2, "at once", "at once"], "ωB97M-V": [12.8, "at once", "at once"]}}}, "fastest_reaction_by_r²SCAN+rVV10_at_400_C": {"equation": "Ge–H* + SiMe₃(NMe₂) → Ge–SiMe₃* + HNMe₂", "sort": "exchange of its NMe₂ with the face's Ge–H", "lengths_at_its_top_Å": {"Ge–H, parting": 2.45, "H–N, forming": 1.02, "Si–Ge, forming": 2.81}, "barrier_eV": {"r²SCAN+rVV10": 0.83, "rev-vdW-DF2": 0.73, "optB88-vdW": 0.76, "HSE06-D3(BJ)": 0.79, "ωB97M-V": 0.94, "spread": "0.21 eV (25%)"}, "top_eV": {"r²SCAN+rVV10": 0.37, "rev-vdW-DF2": 0.29, "optB88-vdW": 0.15, "HSE06-D3(BJ)": 0.19, "ωB97M-V": 0.42, "spread": "0.27 eV (73%)"}, "reaction_energy_with_the_by_product_in_the_gas_eV": {"r²SCAN+rVV10": -0.09, "rev-vdW-DF2": -0.13, "optB88-vdW": -0.19, "HSE06-D3(BJ)": -0.34, "ωB97M-V": -0.1, "spread": "0.25 eV"}, "desorption_barrier_of_the_by_product_eV": {"r²SCAN+rVV10": 0.31, "rev-vdW-DF2": 0.29, "optB88-vdW": 0.39, "HSE06-D3(BJ)": 0.35, "ωB97M-V": 0.35, "spread": "0.10 eV (32%)"}, "vibrations": "calculated", "log10_prefactor_per_second_at_400_C": 10.9}, "log10_rate_of_the_fastest_reaction_per_site_per_second": {"r²SCAN+rVV10": [-6.6, -5.3, -4.4], "rev-vdW-DF2": [-5.9, -4.7, -4.0], "optB88-vdW": [-4.5, -3.7, -3.1], "HSE06-D3(BJ)": [-4.9, -4.0, -3.4], "ωB97M-V": [-7.1, -5.7, -4.8], "spread": [2.6, 2.0, 1.7]}, "other_reactions": [{"equation": "Ge–H* + SiMe₃(NMe₂) → Ge–NMe₂* + SiHMe₃", "r²SCAN+rVV10": {"top_eV": 1.07, "reaction_energy_with_the_by_product_in_the_gas_eV": 0.35}}]}, "HfO₂": {"cell": "1.19 nm², 105 atoms before the gas, 1×1 k-points and 540 eV", "whole_molecule": {"held_by": "1 bond between its N and the face's Hf", "shortest_distances_Å": {"its N to the face's Hf": 2.73}, "its_most_stretched_bond": "Si–N, by 4%", "bader_charge_of_the_bound_molecule_e": 0.02, "binding_energy_eV": {"r²SCAN+rVV10": -1.17, "rev-vdW-DF2": -0.89, "optB88-vdW": -1.18, "HSE06-D3(BJ)": -1.27, "ωB97M-V": -1.31, "spread": "0.42 eV (36%)"}, "vibrations": "calculated", "desorption": {"log10_prefactor_per_second_at_400_C": 19.1, "log10_rate_constant_per_second": {"r²SCAN+rVV10": [9.3, 11.5, 12.9], "rev-vdW-DF2": [12.1, "at once", "at once"], "optB88-vdW": [9.3, 11.5, 12.8], "HSE06-D3(BJ)": [8.4, 10.8, 12.3], "ωB97M-V": [8.0, 10.5, 12.0], "spread": [4.1, null, null]}}}, "fastest_reaction_by_r²SCAN+rVV10_at_400_C": {"equation": "O–H* + SiMe₃(NMe₂) → O–SiMe₃* + HNMe₂", "sort": "exchange of its NMe₂ with the face's O–H", "lengths_at_its_top_Å": {"O–H, parting": 1.67, "H–N, forming": 1.04, "Si–O, forming": 1.85}, "barrier_eV": {"r²SCAN+rVV10": 0.76, "rev-vdW-DF2": 0.59, "optB88-vdW": 0.73, "HSE06-D3(BJ)": 0.84, "ωB97M-V": 0.98, "spread": "0.39 eV (51%)"}, "top_eV": {"r²SCAN+rVV10": -0.41, "rev-vdW-DF2": -0.29, "optB88-vdW": -0.45, "HSE06-D3(BJ)": -0.43, "ωB97M-V": -0.33, "spread": "0.16 eV (39%)"}, "reaction_energy_with_the_by_product_in_the_gas_eV": {"r²SCAN+rVV10": -0.96, "rev-vdW-DF2": -0.85, "optB88-vdW": -0.94, "HSE06-D3(BJ)": -1.02, "ωB97M-V": -0.95, "spread": "0.17 eV (18%)"}, "desorption_barrier_of_the_by_product_eV": {"r²SCAN+rVV10": 0.95, "rev-vdW-DF2": 0.84, "optB88-vdW": 1.01, "HSE06-D3(BJ)": 0.97, "ωB97M-V": 0.93, "spread": "0.17 eV (18%)"}, "vibrations": "calculated", "log10_prefactor_per_second_at_400_C": 11.7}, "log10_rate_of_the_fastest_reaction_per_site_per_second": {"r²SCAN+rVV10": [0.4, -0.3, -0.6], "rev-vdW-DF2": [-0.8, -1.1, -1.4], "optB88-vdW": [0.7, 0.0, -0.4], "HSE06-D3(BJ)": [0.5, -0.1, -0.5], "ωB97M-V": [-0.4, -0.9, -1.1], "spread": [1.5, 1.1, 1.0]}, "other_reactions": [{"equation": "SiMe₃(NMe₂) → SiMe₃* + NMe₂*, with further changes of bonds", "doubts": ["Some of these results are doubtful; see the notes after them."], "r²SCAN+rVV10": {"top_eV": 0.26, "reaction_energy_eV": -1.41}, "notes_on_the_results": {"doubts": ["Bonds other than its own changed too, and the energies include that.", "Its reaction energy is that of a lower form of the product, to which no way was calculated."]}}]}}, "inhibitor_layers": {"H-terminated Ge": {"form": "a layer of SiC₃H₉ from SiMe₃(NMe₂), held by Si–Ge bonds, in place of some of the face's H (SiMe₃(NMe₂) + H* → SiC₃H₉* + C₂H₇N)", "molecules_in_the_cell": 4, "molecules_per_nm2": 3.1, "height_Å": 4.2, "bonds_to_the_face": {"Si–Ge": {"for_each_molecule": 1.0, "mean_Å": 2.4}}, "share_of_the_face_hidden_from_above": 0.92, "widest_opening_from_above_Å": 1.2, "widest_opening_with_one_missing_Å": 4.1, "energy_of_adding_the_first_eV": {"r²SCAN+rVV10": -0.1, "rev-vdW-DF2": -0.12, "optB88-vdW": -0.19, "HSE06-D3(BJ)": -0.36, "ωB97M-V": -0.12, "spread": "0.26 eV (260%)"}, "notes_on_the_results": {"doubts": ["By r²SCAN+rVV10 this form wouldn't be taken up in 100 s at 100 Pa and then stay for a second, between 100 and 300 °C, so the layer may not form.", "At 200 °C, with the inhibitor at 100 Pa and what it gives off at 0.1 Pa, this layer's free energy is about 0.3 eV a cell above that of a layer of 2 molecules, by r²SCAN+rVV10 and a lone molecule's thermal terms. So it would fill only with more of the inhibitor, or less of that gas."]}}, "HfO₂": {"height_Å": 3.5, "bonds_to_the_face": {"Si–O": {"for_each_molecule": 1.0, "mean_Å": 1.66}}, "share_of_the_face_hidden_from_above": 0.76, "widest_opening_from_above_Å": 3.5, "widest_opening_with_one_missing_Å": 5.1, "face's_protons_left_in_the_cell": {"O–H": 5}, "energy_of_adding_the_first_eV": {"r²SCAN+rVV10": -1.02, "rev-vdW-DF2": -0.89, "optB88-vdW": -1.01, "HSE06-D3(BJ)": -1.08, "ωB97M-V": -1.03, "spread": "0.19 eV (19%)"}, "loss_by_heat": {"equation": "C₃H₉OSi* + H* → C₃H₁₀OSi", "top_eV": {"r²SCAN+rVV10": 0.8, "rev-vdW-DF2": 0.73, "optB88-vdW": 0.74, "HSE06-D3(BJ)": 0.8, "ωB97M-V": 0.88, "spread": "0.15 eV (19%)"}, "note": "In r²SCAN+rVV10 its top is crossed far faster than this, and the rate is set by the escape of what leaves.", "reaction_energy_with_the_by_product_adsorbed_eV": {"r²SCAN+rVV10": 0.79, "rev-vdW-DF2": 0.72, "optB88-vdW": 0.72, "HSE06-D3(BJ)": 0.78, "ωB97M-V": 0.82, "spread": "0.10 eV (13%)"}, "reaction_energy_with_the_by_product_in_the_gas_eV": {"r²SCAN+rVV10": 2.28, "rev-vdW-DF2": 2.02, "optB88-vdW": 2.25, "HSE06-D3(BJ)": 2.31, "ωB97M-V": 2.36, "spread": "0.34 eV (15%)"}, "vibrations": "calculated", "log10_rate_per_molecule_per_second": {"r²SCAN+rVV10": [-2.8, 1.8, 4.7], "rev-vdW-DF2": [-0.3, 3.8, 6.3], "optB88-vdW": [2.0, 4.9], "HSE06-D3(BJ)": [-3.1, 1.6, 4.5], "ωB97M-V": [-3.6, 1.2, 4.2]}}, "loss_by_H₂": {"equation": "C₃H₉OSi* + H₂ → C₃H₁₀OSi + H*", "top_eV": {"r²SCAN+rVV10": 1.52, "rev-vdW-DF2": 1.53, "optB88-vdW": 1.58, "HSE06-D3(BJ)": 1.52, "ωB97M-V": 1.61, "spread": "0.09 eV (6%)"}, "reaction_energy_with_the_by_product_in_the_gas_eV": {"r²SCAN+rVV10": 2.01, "rev-vdW-DF2": 1.93, "optB88-vdW": 2.15, "HSE06-D3(BJ)": 1.98, "ωB97M-V": 1.98, "spread": "0.22 eV (11%)"}, "vibrations": "calculated", "log10_rate_per_molecule_per_second": {"r²SCAN+rVV10": [-12.2, -8.9, -6.7], "rev-vdW-DF2": [-12.3, -8.9, -6.8], "optB88-vdW": [-12.9, -9.3, -7.1], "HSE06-D3(BJ)": [-12.2, -8.8, -6.7], "ωB97M-V": [-13.1, -9.6, -7.3], "spread": [0.9, 0.8, 0.6]}}}}, "precursor_on_a_full_layer": {"H-terminated Ge": "It wasn't calculated, since this layer isn't shown to stay at any of these temperatures, by any of the methods.", "HfO₂": {"note": "These take the layer as given, though r²SCAN+rVV10 doesn't show it to stay at 400 or 550 °C.", "cell": "1.19 nm², with 141 atoms in the slab and its layer, 1×1 k-points and a cutoff of 540 eV", "not_searched": ["The clean face's reaction O–H* + MoO₂Cl₂ → O–MoOCl₂(OH)* wasn't searched here."], "whole_molecule": {"held_by": "bonding of its Mo to the face's O and hydrogen bonding of its O to the face's H", "shortest_distances_Å": {"its O to the face's H": 1.75, "its Mo to the face's O": 2.07}, "height_of_its_Mo_above_the_undisturbed_layer's_highest_heavy_atom_Å": -3.2, "bader_charge_of_the_bound_molecule_e": -0.25, "binding_energy_eV": {"r²SCAN+rVV10": -1.19, "rev-vdW-DF2": -0.83, "optB88-vdW": -1.09, "HSE06-D3(BJ)": -1.43, "spread": "0.60 eV (50%)"}, "vibrations": "estimated", "desorption": {"log10_prefactor_per_second_at_400_C": 17.8, "log10_rate_constant_per_second": {"r²SCAN+rVV10": [6.8, 9.2, 10.8], "rev-vdW-DF2": [10.3, 12.0, 13.0], "optB88-vdW": [7.7, 10.0, 11.4], "HSE06-D3(BJ)": [4.5, 7.5, 9.4], "spread": [5.8, 4.5, 3.6]}}}, "fastest_reaction_by_r²SCAN+rVV10_at_400_C": {"equation": "O–H* + MoO₂Cl₂ → O–MoO₂Cl* + HCl", "doubts": ["Some of these results are doubtful; see the notes after them."], "sort": "exchange of its Cl with the face's O–H", "lengths_at_its_top_Å": {"O–H, parting": 2.22, "H–Cl, forming": 1.3, "Mo–O, forming": 1.89}, "barrier_eV": {"r²SCAN+rVV10": 0.88, "rev-vdW-DF2": 0.82, "optB88-vdW": 0.8, "HSE06-D3(BJ)": 0.85, "spread": "0.08 eV (9%)"}, "top_eV": {"r²SCAN+rVV10": -0.32, "rev-vdW-DF2": -0.01, "optB88-vdW": -0.29, "HSE06-D3(BJ)": -0.58, "spread": "0.57 eV (178%)"}, "reaction_energy_with_the_by_product_in_the_gas_eV": {"r²SCAN+rVV10": -0.33, "rev-vdW-DF2": -0.16, "optB88-vdW": -0.36, "HSE06-D3(BJ)": -0.64, "spread": "0.48 eV (145%)"}, "vibrations": "calculated and from the clean face and estimated", "log10_prefactor_per_second_at_400_C": 13.2, "notes_on_the_results": {"doubts": ["Its saddle wasn't followed down to the reactants and the products.", "In the learned potential its products didn't keep the equation's bonds while they lay together on the surface, so only their energy apart is given.", "Other bonds changed too, or an inhibitor was pushed up, and the energies include that."]}}, "log10_rate_of_the_fastest_reaction_per_site_per_second": {"r²SCAN+rVV10": [2.2, 1.5, 1.2], "rev-vdW-DF2": [-0.8, -0.8, -0.7], "optB88-vdW": [1.9, 1.3, 1.0], "HSE06-D3(BJ)": [4.0, 3.4, 2.7], "spread": [4.8, 4.2, 3.4]}, "other_reactions": [{"equation": "MoO₂Cl₂ → MoO₂Cl* + Cl*", "doubts": ["Some of these results are doubtful; see the notes after them."], "r²SCAN+rVV10": {"top_eV": 0.03}, "notes_on_the_results": {"doubts": ["At 400 °C its product mostly falls back.", "Other bonds changed too, or an inhibitor was pushed up, and the energies include that."]}}, {"equation": "O–[C₃H₉Si]* + MoO₂Cl₂ → O–MoOCl₂(O[C₃H₉Si])*, where the inhibitor's group is in square brackets", "doubts": ["Some of these results are doubtful; see the notes after them."], "r²SCAN+rVV10": {"top_eV": 0.26}, "notes_on_the_results": {"doubts": ["At 400 °C its product mostly falls back.", "Its saddle wasn't followed down to the reactants and the products."]}}]}}, "precursor_on_a_layer_with_one_molecule_missing": {"H-terminated Ge": "It wasn't calculated, since this layer isn't shown to stay at any of these temperatures, by any of the methods.", "HfO₂": {"note": "These take the layer as given, though r²SCAN+rVV10 doesn't show it to stay at 400 or 550 °C.", "cell": "1.19 nm², with 129 atoms in the slab and its layer, 1×1 k-points and a cutoff of 540 eV", "doubts": ["Some of these results are doubtful; see the notes after them."], "not_searched": ["The clean face's reaction O–H* + MoO₂Cl₂ → O–MoOCl₂(OH)* wasn't searched here."], "whole_molecule": {"held_by": "bonding of its Mo to the face's O, bonding of its O to the face's Hf and hydrogen bonding of its Cl to the face's H", "shortest_distances_Å": {"its Mo to the face's O": 2.08, "its O to the face's Hf": 2.37}, "height_of_its_Mo_above_the_undisturbed_layer's_highest_heavy_atom_Å": -3.4, "bader_charge_of_the_bound_molecule_e": -0.22, "binding_energy_eV": {"r²SCAN+rVV10": -1.61, "rev-vdW-DF2": -1.21, "optB88-vdW": -1.47, "HSE06-D3(BJ)": -1.74, "spread": "0.53 eV (33%)"}, "vibrations": "estimated", "desorption": {"log10_prefactor_per_second_at_400_C": 18.7, "log10_rate_constant_per_second": {"r²SCAN+rVV10": [3.4, 6.8, 9.0], "rev-vdW-DF2": [7.2, 9.8, 11.4], "optB88-vdW": [4.7, 7.8, 9.8], "HSE06-D3(BJ)": [2.1, 5.8, 8.1], "spread": [5.1, 4.0, 3.3]}}}, "fastest_reaction_by_r²SCAN+rVV10_at_400_C": {"equation": "O–H* + MoO₂Cl₂ → O–MoO₂Cl* + HCl", "sort": "exchange of its Cl with the face's O–H", "lengths_at_its_top_Å": {"O–H, parting": 1.11, "H–Cl, forming": 1.7, "Mo–O, forming": 1.92}, "barrier_eV": {"r²SCAN+rVV10": 0.75, "rev-vdW-DF2": 0.68, "optB88-vdW": 0.69, "HSE06-D3(BJ)": 0.73, "spread": "0.07 eV (9%)"}, "top_eV": {"r²SCAN+rVV10": -0.85, "rev-vdW-DF2": -0.54, "optB88-vdW": -0.78, "HSE06-D3(BJ)": -1.02, "spread": "0.48 eV (56%)"}, "reaction_energy_with_the_by_product_in_the_gas_eV": {"r²SCAN+rVV10": -0.74, "rev-vdW-DF2": -0.57, "optB88-vdW": -0.72, "HSE06-D3(BJ)": -0.94, "spread": "0.37 eV (50%)"}, "desorption_barrier_of_the_by_product_eV": {"r²SCAN+rVV10": 0.41, "rev-vdW-DF2": 0.37, "optB88-vdW": 0.47, "HSE06-D3(BJ)": 0.44, "spread": "0.10 eV (24%)"}, "vibrations": "calculated and from the clean face and estimated", "log10_prefactor_per_second_at_400_C": 13.2}, "log10_rate_of_the_fastest_reaction_per_site_per_second": {"r²SCAN+rVV10": [4.2, 4.1, 3.6], "rev-vdW-DF2": [3.6, 2.5, 1.8], "optB88-vdW": [4.2, 3.9, 3.2], "HSE06-D3(BJ)": [4.2, 4.2, 4.0], "spread": [0.6, 1.7, 2.2]}, "other_reactions": [{"equation": "MoO₂Cl₂ → MoO₂Cl* + Cl*", "doubts": ["Some of these results are doubtful; see the notes after them."], "notes_on_the_results": {"doubts": ["Its top is a constrained structure, and no saddle.", "At 400 °C its product mostly falls back.", "No top was located before its product, and none is given. A constrained structure beyond that product stands in for one in its rates, which would be about the same without it.", "Other bonds changed too, or an inhibitor was pushed up, and the energies include that."]}}, {"equation": "O–[C₃H₉Si]* + MoO₂Cl₂ → O–MoOCl₂(O[C₃H₉Si])*, where the inhibitor's group is in square brackets", "r²SCAN+rVV10": {"top_eV": 0.53, "reaction_energy_eV": -1.46}}], "notes_on_the_results": {"doubts": ["D3's coefficients for Mo switch near these structures, by a step of about 0.12 eV for each such atom, so HSE06-D3(BJ)'s values are less sure."]}}}, "comparison": {"about": "These are calculated steps on ideal slabs, and no forecast of whether or where a film grows, even where the methods agree. A rule that we built on such steps called 22 of 50 published cases of selective deposition rightly (44%), where always saying “no selectivity” gets 25. What follows comes from the same states as the rates above. The precursor's uptake is how often an empty site gains it for at least a second. Where the bound molecule stays that long, every collision is assumed to count, less any that a calculated saddle before that state turns back. Otherwise it's the collisions times the chance of its likeliest reaction that leaves its central atom there. It has a range where a product can fall back or carry that atom off, or where the whole molecule, if it ignored its neighbours, would fill most sites but leaves within a second, as the further step that uses that state up takes a second or no time. Where r²SCAN+rVV10 has a by-product leave within that second, its calculated exit is the further step, and gives no range. By our own criterion the inhibitor stays where a lone molecule takes the layer's form within 100 s at 100 Pa, and then can't return to the gas within a second. A form that loses an H to a metal, or an acidic one to a bare metallic nitride's N or a metal's adsorbed O (whose hop to the metal is assumed), stays instead unless it's over 0.2 eV uphill in free energy, with that H adsorbed or gone as H₂ at 0.1 Pa, and always where we lack the H's energy. The layer is then taken to be complete, unless heat removes one of its molecules, or takes one over the top of a scission on a metal (other than a β hydrogen's), within a second, which may only thin it, and the precursor then has no rate. Nor has it where a form that wouldn't last crosses such a top, or loses one of two fragments other than H, sooner than it returns to the gas. Otherwise, where no form stays the surface is taken to be clean, though a few molecules may still break there, and where only another form does, whose layer wasn't calculated, the precursor has no rate. A layer is full by our own cut-off on what a further molecule gains, and a missing molecule's site is as it was before the inhibitor came. Further bonds, cross-links and reactions of a molecule's leftover ligands are left out, and only a few sorts of loss were searched. A form that has given off a by-product is assumed not to return, though on a hydroxylated oxide it might, by taking a neighbouring OH's proton.", "the_inhibitor's_fate": {"H-terminated Ge": {"r²SCAN+rVV10": ["reacts too slowly to stay", "reacts too slowly to stay", "reacts too slowly to stay"], "rev-vdW-DF2": ["reacts too slowly to stay", "reacts too slowly to stay", "reacts too slowly to stay"], "optB88-vdW": ["reacts too slowly to stay", "reacts too slowly to stay", "reacts too slowly to stay"], "HSE06-D3(BJ)": ["reacts too slowly to stay", "reacts too slowly to stay", "reacts too slowly to stay"], "ωB97M-V": ["reacts too slowly to stay", "reacts too slowly to stay", "reacts too slowly to stay"]}, "HfO₂": {"r²SCAN+rVV10": ["stays", "thins or decomposes", "thins or decomposes"], "rev-vdW-DF2": ["stays", "thins or decomposes", "thins or decomposes"], "optB88-vdW": ["stays", "thins or decomposes", "thins or decomposes"], "HSE06-D3(BJ)": ["stays", "thins or decomposes", "thins or decomposes"], "ωB97M-V": ["stays", "thins or decomposes", "thins or decomposes"]}}, "log10_of_the_precursor's_uptake_on_H-terminated Ge_over_that_on_HfO₂": {"without the inhibitor": {"r²SCAN+rVV10": ["-10.4 to -8.3", "-8.8 to -7.4", "-7.8 to -6.7"], "rev-vdW-DF2": ["-10.7 to -8.3", "-9.1 to -7.4", "-7.9 to -6.6"], "optB88-vdW": ["-9.8 to -7.0", "-8.4 to -6.3", "-7.4 to -5.9"], "HSE06-D3(BJ)": ["-8.0 to -6.3", "-7.0 to -5.8", -6.3], "spread": [2.7, 2.1, 1.6]}}, "at_400_C": {"the inhibitor": "By r²SCAN+rVV10, on H-terminated Ge the inhibitor reacts too slowly to stay, and on HfO₂ it thins or decomposes. On HfO₂ heat removes a better-held molecule of the layer in about 10^-2 s (C₃H₉OSi* + H* → C₃H₁₀OSi, +2.3 eV). What that leaves can differ from the calculated gap.", "without the inhibitor": "By r²SCAN+rVV10, on H-terminated Ge the precursor is taken up by reacting (Ge–H* + MoO₂Cl₂ → Ge–MoO₂Cl* + HCl), at about 10^-5 s⁻¹, or at about 10^-3 s⁻¹ if the product of another path (Ge–H* + MoO₂Cl₂ → Ge–(MoO₂Cl₂·H)*), which can fall back, is used up at once. On H-terminated Ge every H is taken to stay, but some may leave as H₂ at this temperature, and the uptake at the freed atoms, which is left out, could be far faster and so overturn any lead of the other face's. On H-terminated Ge the precursor also reacts and leaves again (Ge–H* + MoO₂Cl₂ → Ge–Cl* + MoHO₂Cl), at about 10^-4 s⁻¹, which doesn't deposit its central atom but changes the face. On HfO₂ the precursor is taken up by reacting (O–H* + MoO₂Cl₂ → O–MoO₂Cl* + HCl), at very roughly 10^4 s⁻¹. On HfO₂ the top is approximate, so the rate is rough. Its calculated uptake is at least tenfold faster on HfO₂ by all 4 methods."}}}